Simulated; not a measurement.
{"material": "amorphous In₄₂Zn₃₃Sn₂₅ oxide", "family": "amorphous oxide semiconductors", "design": {"base": "In", "second": "Zn", "second_percent": 33, "third": "Sn", "third_percent": 25, "fourth": null, "fourth_percent": 0}, "nominal_atomic_percent": {"In": 17.07, "O": 59.35, "Sn": 10.16, "Zn": 13.41}, "method": "One cell of this glass, which learned potentials quenched from the melt and DFT then relaxed. One cell's values scatter about the glass's. Springs kept the hot anions from pairing. So fast a quench leaves more disorder than a real glass has, and the composition may really crystallise or unmix. VASP then calculated the cells in r²SCAN+rVV10 at one k-point, without spin. A cell counts as relaxed if no force is over 0.15 eV/Å. A learned potential proposes how the ions follow a strain or a field, and directions in which it slides are pinned. That can leave one cell's modulus a fifth too high. The moduli are Voigt's averages, an upper bound. Neighbours are counted within 1.32 times the cation's usual distance to its three nearest anions, and their means are over the cations. The mean bond length averages each kind of bond's median. The formation energy is from the elements' crystals and molecules, whose runs had their own cutoff and k-meshes, with no correction. The electrons' responses are plain r²SCAN's. The spectrum is of independent electrons on a finer mesh, with the empty bands raised by HSE06's shift. Tauc's line is fitted where α is 30,000 to 200,000 per cm, and no gap is given where it ends well below the cells' lowest transitions. The index is at 633 nm, from ε∞ in a finite field, with that spectrum's dispersion.", "check_against_measurements": {"summary": "Against measurements on dense films and bulk glasses of oxides and oxynitrides, this method's mean error, and its root-mean-square error in a change, were: density 1% low and 5% (45 cases); Young's modulus 18% low and 21% (29 cases); index 1% high and 3% (34 cases); dielectric constant κ 3% low and 37% (76 cases); Tauc gap 13% low and 23% (31 cases, and 1 with no value). Over amorphous materials of all sorts, they were 1% high and 2% for 50 bond lengths, and 1% high and 13% for 53 coordination numbers. No formation energy or thermal conductivity was compared.", "properties": {"density": {"bar": "met", "least_change_taken_as_resolved": "12%"}, "Young's modulus": {"bar": "missed, with an error in a change of 21% (23% among films), against a bar of 11% and 64% for predicting no change", "least_change_taken_as_resolved": "26%"}, "refractive index": {"bar": "missed, with an error in a change of 4.1% among films, against a bar of 3.5% and 19% for predicting no change", "least_change_taken_as_resolved": "7%"}, "dielectric constant κ": {"bar": "missed, with an error in a change of 37% (45% among films), against a bar of 15% and 90% for predicting no change", "least_change_taken_as_resolved": "57%"}, "mean bond length": {"bar": "missed, with an error in a change of 2.7% among films, against a bar of 2% and 22% for predicting no change", "least_change_taken_as_resolved": "4%"}, "mean coordination number": {"bar": "missed, with an error in a change of 13% (15% among films), against a bar of 10% and 69% for predicting no change", "least_change_taken_as_resolved": "17%"}}}, "atoms_in_the_cell": {"In": 16, "O": 57, "Sn": 10, "Zn": 13}, "density_g_per_cm3": 6.559, "youngs_modulus_gpa": 107.26, "mean_coordination": 5.359, "mean_bond_length_angstrom": 2.089, "formation_energy_ev_per_atom": -1.726, "bulk_modulus_gpa": 116.132, "shear_modulus_gpa": 39.842, "failures": [], "structure_from_the_learned_potential": {"cubic_cell_side_angstrom": 10.687, "positions_angstrom": {"In": [[5.803, 0.789, 2.558], [5.48, 5.817, 2.826], [5.802, 6.246, 6.031], [3.846, 8.719, 0.97], [2.915, 5.947, 0.04], [7.551, 8.791, 4.26], [7.443, 3.495, 7.306], [5.365, 10.614, 6.135], [2.1, 0.587, 1.879], [2.384, 0.2, 6.4], [4.425, 3.129, 0.46], [8.556, 6.159, 2.839], [0.335, 3.054, 4.37], [0.644, 8.144, 2.643], [3.381, 0.44, 9.421], [8.726, 10.345, 7.722]], "O": [[10.527, 3.801, 6.592], [7.092, 3.189, 5.306], [1.963, 7.501, 4.189], [0.812, 1.367, 5.661], [0.347, 6.312, 6.372], [7.148, 5.245, 9.631], [2.261, 9.985, 0.014], [7.693, 2.669, 9.196], [1.797, 6.69, 8.971], [1.355, 9.054, 6.644], [1.465, 2.513, 2.547], [4.829, 1.991, 9.109], [9.918, 5.969, 9.251], [0.008, 0.214, 8.361], [5.74, 8.568, 5.364], [9.511, 1.684, 3.726], [3.632, 10.253, 4.888], [4.716, 2.518, 2.994], [5.459, 4.441, 7.354], [8.294, 10.672, 9.885], [2.679, 2.028, 0.236], [4.046, 10.469, 2.103], [6.337, 2.272, 0.694], [6.7, 0.245, 4.436], [4.471, 7.339, 10.17], [6.197, 7.164, 7.905], [7.473, 8.02, 9.998], [9.102, 8.24, 7.584], [7.136, 4.979, 1.802], [0.413, 3.367, 9.122], [1.315, 4.759, 0.761], [9.164, 9.857, 5.547], [7.033, 6.508, 4.279], [2.033, 7.519, 1.129], [9.41, 3.255, 1.012], [8.083, 5.493, 6.914], [2.435, 4.521, 7.067], [3.696, 7.114, 6.219], [0.136, 1.035, 0.739], [4.596, 7.728, 2.764], [9.662, 7.706, 4.211], [9.773, 4.708, 3.826], [3.732, 9.804, 7.775], [3.898, 4.435, 9.535], [2.297, 1.721, 7.953], [1.816, 4.576, 4.061], [7.717, 8.137, 2.263], [6.624, 10.646, 7.789], [8.848, 1.691, 6.922], [4.025, 4.848, 1.606], [0.938, 10.098, 3.151], [7.718, 0.162, 1.826], [5.298, 10.195, 10.269], [10.272, 6.542, 1.749], [4.626, 5.052, 4.6], [4.388, 1.949, 6.189], [10.192, 8.866, 0.468]], "Sn": [[10.413, 8.18, 6.013], [0.13, 2.043, 7.556], [8.152, 6.726, 8.58], [7.707, 3.85, 0.225], [3.774, 8.307, 4.517], [6.572, 0.996, 9.616], [0.734, 5.175, 8.034], [8.227, 9.234, 0.674], [3.83, 3.23, 7.713], [0.743, 2.923, 0.42]], "Zn": [[3.128, 3.635, 3.03], [5.246, 3.155, 4.82], [2.708, 8.001, 7.727], [8.065, 1.594, 5.003], [0.75, 5.26, 2.593], [2.488, 5.754, 5.418], [9.201, 1.422, 1.825], [9.444, 5.252, 5.606], [0.211, 7.066, 10.584], [5.706, 8.635, 9.121], [5.331, 5.732, 9.052], [10.447, 0.129, 4.434], [0.359, 10.263, 10.131]]}}, "structure_relaxed_by_dft": {"cubic_cell_side_angstrom": 10.661, "positions_angstrom": {"In": [[5.8, 0.791, 2.54], [5.477, 5.823, 2.809], [5.773, 6.217, 6.009], [3.845, 8.708, 0.956], [2.911, 5.933, 0.038], [7.519, 8.771, 4.236], [7.431, 3.49, 7.28], [5.351, 10.592, 6.113], [2.106, 0.597, 1.893], [2.366, 0.186, 6.414], [4.427, 3.126, 0.5], [8.541, 6.135, 2.828], [0.339, 3.045, 4.363], [0.63, 8.13, 2.61], [3.381, 0.45, 9.415], [8.706, 10.298, 7.707]], "O": [[10.484, 3.79, 6.58], [7.083, 3.191, 5.278], [1.938, 7.498, 4.172], [0.81, 1.364, 5.651], [0.359, 6.288, 6.347], [7.121, 5.243, 9.617], [2.264, 9.955, 0.018], [7.689, 2.669, 9.17], [1.765, 6.674, 8.964], [1.368, 9.012, 6.643], [1.472, 2.526, 2.548], [4.835, 1.981, 9.078], [9.866, 5.92, 9.228], [0.024, 0.191, 8.326], [5.719, 8.554, 5.347], [9.493, 1.682, 3.718], [3.603, 10.234, 4.889], [4.697, 2.517, 2.944], [5.449, 4.428, 7.331], [8.294, 10.657, 9.862], [2.69, 2.022, 0.242], [4.038, 10.442, 2.121], [6.345, 2.262, 0.697], [6.677, 0.25, 4.422], [4.444, 7.335, 10.107], [6.175, 7.155, 7.863], [7.435, 8.027, 9.944], [9.116, 8.205, 7.578], [7.118, 4.95, 1.799], [0.402, 3.34, 9.107], [1.314, 4.752, 0.742], [9.124, 9.825, 5.533], [7.022, 6.493, 4.274], [2.043, 7.504, 1.135], [9.399, 3.246, 1.013], [8.056, 5.484, 6.893], [2.422, 4.515, 7.072], [3.681, 7.09, 6.206], [0.149, 1.021, 0.741], [4.597, 7.731, 2.753], [9.643, 7.694, 4.181], [9.746, 4.686, 3.809], [3.749, 9.761, 7.787], [3.89, 4.41, 9.524], [2.294, 1.719, 7.942], [1.797, 4.578, 4.078], [7.683, 8.099, 2.244], [6.597, 10.582, 7.782], [8.813, 1.67, 6.915], [4.015, 4.865, 1.607], [0.923, 10.078, 3.134], [7.708, 0.142, 1.834], [5.299, 10.18, 10.277], [10.242, 6.516, 1.726], [4.618, 5.026, 4.561], [4.388, 1.947, 6.173], [10.167, 8.833, 0.47]], "Sn": [[10.401, 8.158, 5.985], [0.12, 2.03, 7.541], [8.118, 6.715, 8.555], [7.706, 3.844, 0.219], [3.756, 8.289, 4.506], [6.567, 0.998, 9.596], [0.712, 5.15, 8.023], [8.202, 9.203, 0.663], [3.825, 3.227, 7.702], [0.747, 2.912, 0.427]], "Zn": [[3.141, 3.681, 3.064], [5.236, 3.145, 4.796], [2.725, 7.968, 7.745], [8.05, 1.585, 4.988], [0.754, 5.244, 2.58], [2.389, 5.784, 5.439], [9.189, 1.402, 1.822], [9.403, 5.242, 5.579], [0.217, 7.032, 10.537], [5.662, 8.662, 9.023], [5.307, 5.732, 9.028], [10.416, 0.122, 4.427], [0.368, 10.223, 10.102]]}}, "run_times": ["melt and quench on the learned potential PET-MAD-S 1.6 (with VASP's single points, to correct its pressure), 6 runs (96 to 103 atoms): 3,106 to 6,043 s each on 16 vCPUs (AMD EPYC).", "r²SCAN+rVV10 relaxation in VASP, 6 runs (96 to 103 atoms): 706 to 2,049 s each on 16 vCPUs (AMD EPYC, Intel Xeon).", "r²SCAN response to a field in VASP, 4 runs (96 to 103 atoms): 1,372 to 4,399 s each on 16 vCPUs (AMD EPYC, Intel Xeon).", "r²SCAN+rVV10 force constants in VASP, 4 runs (96 to 103 atoms): 1,609 to 3,558 s each on 16 vCPUs (AMD EPYC, Intel Xeon).", "r²SCAN+rVV10 elastic constants in VASP, 6 runs (96 to 103 atoms): 2,366 to 4,374 s each on 16 vCPUs (AMD EPYC, Intel Xeon).", "HSE06 levels in VASP, 4 runs (96 to 103 atoms): 276 to 390 s each on 16 vCPUs (AMD EPYC).", "r²SCAN optical spectrum in VASP, 4 runs (96 to 103 atoms): 1,251 to 2,222 s each on 16 vCPUs (AMD EPYC)."]}